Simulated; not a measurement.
{"title": "The resistivity that dilute H adds to NiAl", "method": "Plane-wave PAW DFT in our DFT code, at 570 eV with a Fermi–Dirac smearing of 0.1 eV. In a small cell of 64 sites, r²SCAN relaxed each defect from one or more shaken starts with no symmetry, and the lowest end was searched for lower electronic and magnetic states in each functional but LAK, which is run without spin, and only where r²SCAN finds no moment. A moment that gains under 0.01 eV is dropped. That form, and up to two within 0.2 eV of it, were then relaxed with their symmetry held in a large cell of 216 sites at the crystal's own lattice, which chose between them. The resistivity is that of a lone defect in the infinite metal, to all orders in the large cell's self-consistent potential (on 3×3×3 k-points), and is averaged over its equivalent sites and orientations. One at.% is one defect for each 100 of the crystal's atoms. At the Al site, a separate search in that small cell began with the guest in holes beside the empty site, or in the place of an unlike neighbour that had moved onto it. A few of its lowest new ends were further starts, and were ranked in the large cell too. One is taken if it's lower by about 0.02 eV or more. At the Al site, that search had one more start, which was modelled on the lowest form of a wider search of ours, in which learned potentials proposed forms and VASP relaxed them. PBEsol, RPBE and LAK take the same structure, scaled to their own volume of the crystal. It's the cold, dilute limit, with no phonons, clusters or Kondo effect, and with no spin–orbit coupling unless that is named.", "our tests": "In our r²SCAN tests on about ten symmetric defects in six good metals, a denser mesh or a smearing of 0.04 eV changed the resistivity by at most 2%, and a cell of half the size by at most 4% (or 5% for one very weak scatterer). On 28 impurities' places, about twice as many fresh starts of the same kinds found nothing lower by more than about 0.01 eV, but other kinds of start often did. The functionals' spread is no bound on the error. Every guest between the sites also had a separate search, which began with it in a host atom's place. That found a lower form for about one in twelve, all in compounds, and their records give that form or tell of it. About half of all the guests between the sites also had a wider search in VASP, which led to a form lower than ours for about 4% of them, so some of the rest probably have one too. Where H, B, C, N, O, F, P, S, Cl or Ar stands for a host atom, it was also searched from farther off that site. That found a lower form or pair at about one site in five, as their records say. Other guests had that search only in a few roomy hosts. About 600 of the searched sites also had a wider search in VASP, which led to a still lower form or pair at about 4% of them, so some of the rest probably have one too.", "lab check": "This method passed its lab check on elemental metals. The main method differed from the measured residual resistivities of 67 solutes and vacancies, in 12 elemental metals, by 30% on average, where our limit for passing is 35%. The 6 vacancies were off by a factor of 1.6 on average (5 too high), and the 12 solutes in cobalt by a factor of 1.6 on average (11 too low). The worst was a magnetic solute, too low by a factor of 4.9 in r²SCAN, but within a quarter in three other functionals. The main method differed from 6 less certain values, among them Ru's only two, by a factor of 2.3 on average. We found no measurement for Rh, Ir or a compound.", "host": {"formula": "NiAl", "structure": "CsCl type", "space group": "Pm-3m (221)", "a, b and c in r²SCAN, Å": [2.864, 2.864, 2.864]}, "defects": [{"defect": "H between the sites", "the added resistivity in the dilute limit, in µΩ·cm per at.%, as a mean over directions": {"r²SCAN": 1.51, "PBEsol": 1.45, "RPBE": 1.48, "LAK": 1.58}, "the methods' range, as % of their mean": 9, "that resistivity from the small cell, in r²SCAN": {"relaxed": 1.44}, "the relaxed defect, in r²SCAN": {"nearest atoms' distances from it, Å (and those of their sites in the perfect crystal)": ["2 Ni at 1.57 (1.43)"], "largest move of a host atom, Å": 0.14, "swelling of the crystal at a fixed number of sites, Å³, from the stress": 3.4, "Bader charge, e": -0.65, "host atoms' median Bader charges, e": {"Ni": -1.94, "Al": 1.94}}, "search": {"starts": 5, "of which ended in this form": 5}}, {"defect": "H bound to a vacancy on the Ni site", "the added resistivity in the dilute limit, in µΩ·cm per at.%, as a mean over directions": {"r²SCAN": 5.33, "PBEsol": 5.05, "RPBE": 5.13, "LAK": 5.53}, "the methods' range, as % of their mean": 9, "that resistivity from the small cell, in r²SCAN": {"relaxed": 5.69, "with the host's atoms left on their sites": 5.1}, "the relaxed defect, in r²SCAN": {"nearest atoms' distances from it, Å (and those of their sites in the perfect crystal)": ["1 Ni at 1.54 (1.56)"], "largest move of a host atom, Å": 0.06, "distance from the site's middle, Å": 1.3, "swelling of the crystal at a fixed number of sites, Å³, from the stress": -1.0, "Bader charge, e": -0.7, "host atoms' median Bader charges, e": {"Ni": -1.94, "Al": 1.94}}, "search": {"starts": 6, "of which ended in this form": 6}}, {"defect": "H at a vacancy of Ni, near Ni on the Al site", "the added resistivity in the dilute limit, in µΩ·cm per at.%, as a mean over directions": {"r²SCAN": 8.44, "PBEsol": 8.06, "RPBE": 8.02, "LAK": 8.79}, "the methods' range, as % of their mean": 9, "that resistivity from the small cell, in r²SCAN": {"relaxed": 8.77}, "the relaxed defect, in r²SCAN": {"nearest atoms' distances from it, Å (and those of their sites in the perfect crystal)": ["1 Ni at 1.59 (1.39)", "1 Ni at 1.62 (1.58)"], "largest move of a host atom, Å": 2.41, "distance from the site's middle, Å": 1.64, "its distance from the nearest site, which is Ni's, Å": 1.39, "host atoms that moved over 1 Å": ["Ni by 2.41 Å, to 0.08 Å from the nearest site, which is Al's"], "swelling of the crystal at a fixed number of sites, Å³, from the stress": -4.3, "Bader charge, e": -0.51, "host atoms' median Bader charges, e": {"Ni": -1.94, "Al": 1.94}}, "search": {"starts": 7, "of which ended in this form": 1, "next lowest ends, in r²SCAN": [{"eV higher, in the large cell": 0.3, "nearest atoms": {"Ni": 3}, "shortest distance, Å": 1.6}, {"eV higher, in the small cell": 0.57, "nearest atoms": {"Ni": 2}, "shortest distance, Å": 1.62}]}}], "where it sits": {"about": "Each place's energy over the lowest one's, in eV, with any host atom that it replaces returned to the crystal. Vibrations are left out, and this doesn't say how much dissolves. Where a neighbour has filled the site, it's that site's atom that is returned, and the energy includes that antisite's, which can be nothing at a bound. The energies depend on the host's chemical potentials, and are given at the two outer bounds, where one of its own point defects costs nothing. A compound that forms a second phase first can stop an eV or more short of either. A functional is left out if those defects lack it, or if in it they would form by themselves. A place that is lowest at both bounds is lowest at any composition, and otherwise these don't settle it.", "at the bound that is rich in Ni": {"between the sites": {"r²SCAN": 0.0, "PBEsol": 0.0, "RPBE": 0.0}, "bound to a vacancy on the Ni site": {"r²SCAN": 0.66, "PBEsol": 0.67, "RPBE": 0.58}, "at a vacancy of Ni, near Ni on the Al site": {"r²SCAN": 0.33, "PBEsol": 0.36, "RPBE": 0.29}}, "at the bound that is rich in Al": {"between the sites": {"r²SCAN": 0.37, "PBEsol": 0.33, "RPBE": 0.33}, "bound to a vacancy on the Ni site": {"r²SCAN": 0.0, "PBEsol": 0.0, "RPBE": 0.0}, "at a vacancy of Ni, near Ni on the Al site": {"r²SCAN": 1.73, "PBEsol": 1.68, "RPBE": 1.53}}, "halfway between those": {"between the sites": {"r²SCAN": 0.0, "PBEsol": 0.0, "RPBE": 0.0}, "bound to a vacancy on the Ni site": {"r²SCAN": 0.14, "PBEsol": 0.17, "RPBE": 0.13}, "at a vacancy of Ni, near Ni on the Al site": {"r²SCAN": 0.85, "PBEsol": 0.86, "RPBE": 0.74}}}, "series": ["The resistivity of H between the sites in conductors for wiring", "The resistivity of foreign atoms between the sites of NiAl", "The resistivity of H in place of an atom in conductors for wiring", "The resistivity of foreign atoms on the Ni site of NiAl", "The resistivity of H paired with a vacancy or a displaced atom in conductors for wiring"], "structures, in r²SCAN": {"crystal": {"primitive vectors, Å": [[2.864, 0.0, 0.0], [0.0, 2.864, 0.0], [0.0, 0.0, 2.864]], "atoms, Å": ["Ni 0 0 0", "Al 1.432 1.432 1.432"], "supercell, in primitive vectors": [[3, 3, 3], [-3, 3, -3], [-3, -3, 3]]}, "H between the sites": {"place in the crystal, Å": [0.0, 0.0, 1.432], "nearest atoms, from there": ["H 0 0 0", "Ni 0 0 -1.571", "Ni 0 0 1.571", "Al -1.458 1.458 0", "Al 1.458 1.458 0", "Al 1.458 -1.458 0", "Al -1.458 -1.458 0", "Ni 2.855 0 -1.43", "Ni 0 -2.855 1.43", "Ni 2.855 0 1.43", "Ni -2.855 0 -1.43", "Ni -2.855 0 1.43", "Ni 0 2.855 -1.43", "Ni 0 2.855 1.43", "Ni 0 -2.855 -1.43", "Al 1.447 -1.447 2.883", "Al 1.447 -1.447 -2.883", "Al -1.447 -1.447 2.883", "Al -1.447 1.447 2.883", "Al 1.447 1.447 2.883", "Al 1.447 1.447 -2.883", "Al -1.447 -1.447 -2.883", "Al -1.447 1.447 -2.883"]}, "H bound to a vacancy on the Ni site": {"place in the crystal, Å": [0.0, 0.0, 0.0], "nearest atoms, from there": ["H 0 1.303 0", "Al 1.401 -1.389 -1.401", "Al 1.401 -1.389 1.401", "Al -1.401 -1.389 -1.401", "Al -1.401 -1.389 1.401", "Al -1.447 1.407 1.447", "Al 1.447 1.407 1.447", "Al 1.447 1.407 -1.447", "Al -1.447 1.407 -1.447", "Ni 0 2.845 0", "Ni 0 -2.891 0", "Ni 2.909 0.011 0", "Ni -2.909 0.011 0", "Ni 0 0.011 2.909", "Ni 0 0.011 -2.909", "Ni 0 -2.837 2.845", "Ni 0 -2.837 -2.845", "Ni 2.845 -2.837 0", "Ni -2.845 -2.837 0", "Ni 0 2.841 -2.862", "Ni 2.862 2.841 0", "Ni -2.862 2.841 0", "Ni 0 2.841 2.862", "Ni 2.863 -0.008 2.863", "Ni 2.863 -0.008 -2.863", "Ni -2.863 -0.008 2.863", "Ni -2.863 -0.008 -2.863"]}, "H at a vacancy of Ni, near Ni on the Al site": {"place of the site that lost its atom, Å": [1.432, 1.432, 1.432], "nearest atoms, from there": ["Ni -0.061 -0.032 0.032", "H -0.101 -1.159 1.159", "Ni 1.423 1.441 -1.441", "Ni -1.428 1.442 -1.442", "Ni 1.433 -1.449 -1.461", "Ni 1.433 1.461 1.449", "Ni 1.461 -1.475 1.475", "Ni -1.454 -1.475 -1.516", "Ni -1.454 1.516 1.475", "Al -2.704 -0.047 0.047", "Al 2.777 -0.001 0.001", "Al -0.035 0.007 2.797", "Al -0.035 -2.797 -0.007", "Al -0.002 -0.002 -2.81", "Al -0.002 2.81 0.002", "Al -2.832 -0.024 2.847", "Al -2.832 -2.847 0.024", "Al 2.857 2.867 -0.001", "Al 2.857 0.001 -2.867", "Al 2.856 -2.874 -0.008", "Al 2.856 0.008 2.874", "Al -2.864 2.871 -0.005", "Al -2.864 0.005 -2.871", "Al -0.002 2.871 -2.871", "Al -0.026 -2.881 2.881", "Al 0.005 -2.88 -2.886", "Al 0.005 2.886 2.88"]}}, "run_times": ["r²SCAN relaxation of the perfect crystal in our DFT code (2 atoms): 6 s on 8 vCPUs (AMD EPYC).", "r²SCAN relaxations from several starts, without symmetry, in our DFT code, 4 runs (64 to 65 atoms): 434 to 1,178 s each on 16 vCPUs (AMD EPYC, Intel Xeon).", "r²SCAN search for lower electronic states in our DFT code, 3 runs (64 to 65 atoms): 279 to 397 s each on 16 vCPUs (AMD EPYC, Intel Xeon).", "PBEsol stresses of the perfect crystal, for its volume, in our DFT code (2 atoms): 8 s on 8 vCPUs (AMD EPYC).", "PBEsol search for lower electronic states in our DFT code, 3 runs (64 to 65 atoms): 114 to 194 s each on 16 vCPUs (AMD EPYC, Intel Xeon).", "RPBE stresses of the perfect crystal, for its volume, in our DFT code (2 atoms): 9 s on 8 vCPUs (AMD EPYC).", "RPBE search for lower electronic states in our DFT code, 3 runs (64 to 65 atoms): 115 to 179 s each on 16 vCPUs (AMD EPYC).", "r²SCAN relaxation in our DFT code, 4 runs (216 to 217 atoms): 118 to 511 s each on 16 vCPUs (AMD EPYC, Intel Xeon).", "r²SCAN residual resistivity in our DFT code, 7 runs (64 to 217 atoms): 44 to 487 s each on 16 vCPUs (AMD EPYC).", "PBEsol residual resistivity in our DFT code, 3 runs (216 to 217 atoms): 199 to 506 s each on 16 vCPUs (AMD EPYC, Intel Xeon).", "RPBE residual resistivity in our DFT code, 3 runs (216 to 217 atoms): 208 to 576 s each on 16 vCPUs (AMD EPYC).", "LAK stresses of the perfect crystal, for its volume, in our DFT code (2 atoms): 10 s on 8 vCPUs (AMD EPYC).", "LAK residual resistivity in our DFT code, 3 runs (216 to 217 atoms): 320 to 625 s each on 16 vCPUs (AMD EPYC, Intel Xeon).", "r²SCAN single point on the perfect supercell in our DFT code, 2 runs (64 to 216 atoms): 8 to 15 s each on 16 vCPUs (AMD EPYC).", "PBEsol single point on the perfect supercell in our DFT code (216 atoms): 15 s on 16 vCPUs (AMD EPYC).", "RPBE single point on the perfect supercell in our DFT code (216 atoms): 14 s on 16 vCPUs (AMD EPYC).", "r²SCAN stresses of the perfect crystal, for its volume, in our DFT code (2 atoms): 9 s on 8 vCPUs (AMD EPYC)."]}